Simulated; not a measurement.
{"formula": "Mg2InPN4", "space_group": "Pmn2_1", "property": "point defect", "of": {"defect": "interstitial H"}, "method": {"name": "HSE06 supercell at one k-point, with the atoms held where r²SCAN left them after a search in PBEsol, and corrected for its size", "program": "VASP 6.6.1, with our DFT code for the band gap and the permittivities, and pydefect 0.10.1 for the correction", "known_error": "Hydrogen's levels were 0.09 eV from measured ones on average in eight semiconductors, though in wide gaps it came out deep where a shallow state is also seen."}, "notes": ["Charges from +1 to −1 were calculated, in a supercell of 64 atoms whose images lie 10.0 Å apart. There, at one mean-value k-point, away from Γ, VASP relaxed eleven defect structures with PBEsol, and then, with r²SCAN, the best at each charge that the defect held. A relaxation stops, often at its first step in the second functional, once it is predicted to gain under 4 meV more in the first or 8 meV in the second, and that gain is counted. One that runs out of steps may have up to 50 meV left. The size correction (after Kumagai and Oba) uses a static permittivity of 7.8 to 9.9 by axis.", "Only its likeliest places were calculated, so a lower one may have been missed. Only the nearest neighbours are listed, so longer bonds may be left out.", "The remaining notes are on the crystal's structure and ground state.", "The gap in r²SCAN is typically 20 to 30% too narrow, by our tests."], "caution": "Some of these results are doubtful; see the notes after them.", "structure": {"cell": {"a": 6.433, "b": 5.662, "c": 5.23}, "sites": [["Mg", "4b", 0.2472, 0.169, 0], ["In", "2a", 0, 0.3522, 0.4981], ["P", "2a", 0, 0.676, 0.9925], ["N", "2a", 0, 0.3938, 0.0828], ["N", "2a", 0, 0.6898, 0.6775], ["N", "4b", 0.2078, 0.8188, 0.1046]], "relaxed_in": "r²SCAN", "starting_structure": "a calculated one from the Alexandria database"}, "values": {"host_band_gap_eV": 3.22, "stable_charges": [1, -1], "transition_levels": [{"charges": "+1/-1", "above_valence_band_eV": 2.75, "below_conduction_band_eV": 0.46}]}, "ground_state": {"method": "r²SCAN", "program": "our DFT code", "energy_above_hull_meV_per_atom": 8, "magnetic_order": "none"}, "notes_on_the_results": {"notes": ["VASP then ran HSE06 on four of the defect's structures and on the perfect cell, with the atoms held. Those are the states that were stable in r²SCAN or might become so, and the hybrid hasn't tested any other charge. The valence-band top is the perfect cell's highest level, moved by r²SCAN's step from its k-point to the true top, and the gap of 3.2 eV is HSE06's by our DFT code.", "As the Fermi level rises through the gap, the defect's charge goes from +1 to −1. (+1/−1) lies 2.75 eV above the valence-band top and 0.46 eV below the conduction-band bottom. It takes more than one electron at once (negative U), and there the charge 0 lies 0.41 eV higher by a hydrogen-like estimate.", "Counting from the valence-band top, the study from r²SCAN's energies, in the same gap, has (+1/−1) at 2.71 eV.", "At a charge of +1, it has 1 N at 1.04 Å. At a charge of −1, it has 2 Mg at 1.92 Å, 1 In at 1.94 Å and 2 N at 2.30 Å.", "HSE06 often makes so wide a gap too narrow, by a few tenths of an eV or, in the widest, by over 2 eV, so levels may lie further from one edge or both than is given, and one just inside the true gap may be missed."]}, "run_times": {"this_property": ["Our DFT code, r²SCAN single point (16 atoms, 48 k-points): 7 s on 4 vCPUs (Intel Xeon 6975P-C).", "Our DFT code, HSE06 single point with band energies (16 atoms, 54 k-points, bands at 2 k-points): 54 s on 16 vCPUs (AMD EPYC).", "Our DFT code, r²SCAN single point with band energies (16 atoms, 108 k-points, bands at 4 k-points): 18 s on 4 vCPUs (AMD EPYC).", "Our DFT code, r²SCAN DFPT Γ-point phonons, permittivity and Born charges with their ground state (16 atoms, 96 k-points, further k-points of its own for the field's response): 52 s on 16 vCPUs (AMD EPYC).", "pydefect, finite-size charge corrections, 16 runs: 2 to 3 s each on 4 vCPUs (AMD EPYC), summing to 38 s.", "Its runs, timed or not, include those on the perfect crystal, and the semilocal search for the defect's structures."]}}